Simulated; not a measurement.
{"formula": "Ti3Ni2Pt2As4", "space_group": "Pm", "property": "band gap", "method": {"name": "HSE06, without phonons or spin–orbit coupling, but for the values that name the coupling", "program": "dft", "known_error": "In our tests HSE06 closed several narrow gaps, of up to 0.3 eV, and an optical one of 0.75 eV. A zero can also be false where the real crystal has a lower symmetry."}, "values": {"band_gap_eV": 0.0, "band_gap_with_spin_orbit_eV": 0.0}, "structure": {"cell": {"a": 6.305, "b": 3.757, "c": 7.259, "beta": 90.24}, "sites": [["Ti", "1a", 0, 0, 0], ["Ti", "1a", 0.4861, 0, 0.1292], ["Ti", "1b", 0.5649, 0.5, 0.5004], ["Ni", "1a", 0.4036, 0, 0.7625], ["Ni", "1b", 0.6449, 0.5, 0.8685], ["Pt", "1a", 0.873, 0, 0.3877], ["Pt", "1b", 0.1928, 0.5, 0.2488], ["As", "1a", 0.2739, 0, 0.4649], ["As", "1a", 0.783, 0, 0.7121], ["As", "1b", 0.2666, 0.5, 0.9056], ["As", "1b", 0.7695, 0.5, 0.1697]], "relaxed_in": "r²SCAN", "starting_structure": "a calculated one from the Open Quantum Materials Database"}, "ground_state": {"method": "r²SCAN", "program": "dft", "energy_above_hull_meV_per_atom": 67, "band_gap_eV": 0.0, "band_gap_with_spin_orbit_eV": 0.0, "magnetic_order": "none"}, "notes_on_the_results": {"notes": ["The valence and conduction bands overlap, by at least 0.09 eV.", "When HSE06 is made self-consistent with spin–orbit coupling, any gap is still under 0.05 eV."]}, "run_times": {"this_property": ["HSE06 single point with band energies (11 atoms, 105 k-points, bands at 18 k-points): 55 s on 16 vCPUs (AMD EPYC).", "HSE06+SOC single point with band energies (11 atoms, 105 k-points, bands at 3 k-points): 4.5 min on 32 vCPUs (AMD EPYC).", "Together these used 2.7 vCPU-hours."]}}